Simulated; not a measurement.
{"formula": "VSi2", "space_group": "P6_422", "property": "relaxed structure and ground state", "method": {"name": "vdW-DF3-opt2", "program": "VASP 6.6.1", "in_general": "The crystal is relaxed with density functional theory in VASP, a plane-wave PAW code, using vdW-DF3-opt2, a nonlocal van der Waals functional, with spin. DFT starts from a learned potential's guess (PET-MAD or PET-OMat) where that lies near the starting structure, and from the starting structure too where the guess goes far. A few collinear magnetic orders are tried wherever a moment survives, and the relaxation keeps the starting symmetry unless such an order lowers it. All this is at 0 K, for perfectly ordered crystals, without zero-point energy, spin–orbit coupling or a Hubbard U. VASP gives the energies, forces and stresses, and our own optimiser moves the atoms and the cell, with the stress corrected for the finite cutoff."}, "structure": {"cell": {"a": 4.554, "c": 6.351}, "sites": [["V", "3c", 0.5, 0, 0], ["Si", "6i", 0.1631, 0.3262, 0]], "relaxed_in": "vdW-DF3-opt2", "starting_structure": "a measured one from the Crystallography Open Database", "before_relaxation": {"space_group": "P6_422", "cell": {"a": 4.573, "c": 6.374}, "sites": [["V", "3c", 0.5, 0, 0], ["Si", "6i", 0.1626, 0.3252, 0]]}}, "values": {"volume_Å3_per_atom": 12.67, "density_g_per_cm3": 4.68, "formation_energy_eV_per_atom": -0.471, "band_gap_eV": 0.0, "magnetic_order": "none"}, "measured": ["Measured at an unlisted temperature: a = 4.573 Å and c = 6.374 Å (Materials Research Society Symposia Proceedings 646 N4.3.1, 2001; COD 1532198). The relaxed volume is 1.2% smaller. In the measured cell, the relaxed fractional coordinates put every atom within 0.01 Å of its measured place."], "notes_on_the_results": {"notes": ["Relaxed VSi₂: space group P6_422, 9 atoms in the primitive cell, 12.67 Å³ per atom, 4.68 g/cm³", "Neighbours: V has 10 Si (4 at 2.50, 4 at 2.62 and 2 at 2.66 Å) and 4 V at 3.11 Å. Si has 5 Si (2 at 2.48, 1 at 2.57 and 2 at 2.66 Å) and 5 V (2 at 2.50, 2 at 2.62 and 1 at 2.66 Å).", "Formation energy: −0.471 eV per atom, from bcc V (space group Im-3m) and Si (space group Fd-3m).", "Magnetism: no moments. No lower state came from starting with parallel or opposed spins.", "Band gap (vdW-DF3-opt2): none, so it is a metal. The density of states at the Fermi level, averaged over about 0.1 eV, is 0.70 per eV per atom."]}, "run_times": {"this_calculation": ["VASP, vdW-DF3-opt2 single point, 10 runs (9 atoms): from 17 s (240 k-points, light settings) to 90 s (245 k-points, spin-polarised, light settings) on 16 vCPUs, summing to 6.7 min.", "VASP, vdW-DF3-opt2 single point, 4 runs (18 atoms, spin-polarised, light settings): from 72 s (147 k-points) to 3.3 min (144 k-points) on 32 vCPUs, summing to 8.2 min.", "The learned potential PET-OMat, finite-difference Hessian to precondition DFT's relaxation, 2 runs (9 atoms): 10 to 12 s each on 4 vCPUs (AMD EPYC).", "VASP, vdW-DF3-opt2 relaxation, 2 runs (9 atoms): 97 s (245 k-points, 4 steps) and 4.2 min (567 k-points, 3 steps) on 16 vCPUs.", "VASP, vdW-DF3-opt2 single point with band energies (9 atoms, 486 k-points, bands at 109 k-points): 1.8 min on 16 vCPUs (Intel Xeon).", "Together these used 8.2 vCPU-hours."]}}